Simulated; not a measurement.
{"formula": "FeBr2", "space_group": "C2/m", "property": "Bader charges", "method": {"name": "r²SCAN+U+rVV10 (U = 2.5 eV on Fe), with Bader's analysis of the density", "program": "our DFT code", "known_error": "In our tests on over 100 crystals, our DFT code's and VASP's mean charges of an element differed by 0.01 e in the median, and by about 0.3 e at most, in perchlorates, where our DFT code's match a calculation with all the electrons."}, "notes": ["A Bader charge is not an oxidation state: in a salt it's usually smaller, and in an alloy it also counts how the atoms share the space.", "Our own script averages the atoms' charges, and gives any maximum of the density on a bond between two like atoms of a non-metal or metalloid to those atoms.", "The remaining notes are on the crystal's structure and ground state.", "In our tests on five chlorides and bromides, the gap in r²SCAN with a U was up to 1.5 eV too narrow.", "r²SCAN+U+rVV10 can choose the wrong magnetic order, or give one to a crystal that really has none.", "With a U, an order of the d orbitals can distort a crystal far more than it really does."], "structure": {"cell": {"a": 6.598, "b": 3.729, "c": 6.219, "beta": 90.11}, "sites": [["Fe", "2a", 0, 0, 0], ["Br", "4i", 0.3339, 0, 0.7597]], "relaxed_in": "r²SCAN+U+rVV10 (U = 2.5 eV on Fe)", "starting_structure": "a measured one from the Crystallography Open Database"}, "values": {"mean_charges_e": {"Fe": 1.24, "Br": -0.62}, "mean_basin_volumes_Å3": {"Fe": 11.7, "Br": 32.4}}, "ground_state": {"method": "r²SCAN+U+rVV10", "program": "our DFT code", "energy_above_hull_meV_per_atom": 0, "magnetic_order": "antiferromagnetic"}, "notes_on_the_results": {"notes": ["The remaining notes are on the crystal's structure and ground state.", "The crystal's relaxation began in space group P-3m1 with 3 atoms in the primitive cell, and didn't keep that symmetry."]}, "run_times": {"this_property": ["Our DFT code, r²SCAN+U+rVV10 single point with Bader charges (6 atoms, 240 k-points, spin-polarised): 9 s on 16 vCPUs (AMD EPYC)."]}}